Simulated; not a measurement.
{"formula": "Bi2(SO4)3", "space_group": "C2/c", "property": "pair of antisites", "of": {"defect": "O and S on each other's sites", "ends_as": "another defect, in which an exchanged atom lies far from the site that it was given", "charge": 0}, "method": {"name": "r²SCAN supercell, relaxed in a fixed cell", "program": "dft", "known_error": "It wasn't checked against measurement; in seven tests a larger cell changed it by up to 0.34 eV, and may change it by more where the two atoms aren't neighbours or leave their sites."}, "notes": ["Those differ slightly, which adds to the error of any difference between the runs, and can by itself fail a check.", "Two nearby atoms of unlike elements, from among O and S, were exchanged in a supercell of 102 atoms that repeats every 10.8 Å, and all atoms were relaxed in the fixed cell.", "Only the neutral defect was calculated, though in a crystal with a gap a charged one may cost less.", "An element's sites are numbered in the order in which the structure lists them.", "The values leave out spin–orbit coupling.", "The remaining notes are on the crystal's structure and ground state.", "With spin–orbit coupling a gap in r²SCAN is usually too narrow, so it needn't be nearer the real one than the gap without."], "caution": "Some of these results are doubtful; see the notes after them.", "values": {"energy_to_exchange_two_nearby_atoms_eV": 7.15}, "structure": {"cell": {"a": 17.425, "b": 6.807, "c": 8.354, "beta": 101.54}, "sites": [["Bi", "8f", 0.1498, 0.1051, 0.0526], ["S", "4e", 0, 0.9294, 0.25], ["S", "8f", 0.189, 0.4088, 0.6937], ["O", "8f", 0.0214, 0.1907, 0.8993], ["O", "8f", 0.0694, 0.0558, 0.2439], ["O", "8f", 0.1424, 0.409, 0.1659], ["O", "8f", 0.1516, 0.2544, 0.5847], ["O", "8f", 0.1982, 0.3521, 0.8697], ["O", "8f", 0.2286, 0.056, 0.3262]], "relaxed_in": "r²SCAN", "starting_structure": "a calculated one from the Materials Project"}, "ground_state": {"method": "r²SCAN", "program": "dft", "energy_above_hull_meV_per_atom": 0, "magnetic_order": "none"}, "notes_on_the_results": {"notes": ["The cheapest pair that stays exchanged is O4–S1 (3.45 Å), whose exchange takes 7.15 eV.", "The exchanged S ends 1.8 Å and the exchanged O ends 2.3 Å from the site that it was given, so the energy is that of what the swap turns into, and not of a plain pair of antisites. The distances that shorten by 0.4 Å or more, to under 3.6 Å, are 2 O–S from 3.04 to 1.46 Å, 1 Bi–O from 2.89 to 2.09 Å, 1 Bi–Bi from 4.42 to 3.56 Å, 1 S–S from 4.09 to 3.46 Å, 1 O–S from 4.47 to 2.88 Å, 1 O–S from 3.86 to 3.06 Å and 25 more, which may include new bonds. Besides, 4 O and 1 S move by 1.5 to 2.3 Å.", "The exchanged atoms' moments: O +0.5 μB, against +0.0 on its own site. Each is counted in a sphere whose size follows the atom's shortest bond, so part of a change can come from that. It has a moment of 2.00 μB. The crystal's gap in r²SCAN is 5.03 eV, and the swap leaves 3.0 electrons in it, about 0.5 eV above the valence band, and 4.0 empty states in it, about 3.5 eV above the valence band, and 1.0 empty states in it, about 4.7 eV above the valence band. Further empty levels lie down to about 0.3 eV under the conduction band, and further filled levels lie up to about 0.2 eV above the valence band.", "A learned potential (PET-OMat) gave DFT its first guesses. It also pushed the atoms around this pair to look for other minima, and the lowest that it reached in that way led DFT to the same energy as another starting structure. Also relaxed: O3–S2 (1.47 Å), 3.55 eV higher; O6–S2 (3.83 Å) from a pushed guess, 3.55 eV higher; O3–S2 (3.65 Å), 4.03 eV higher; O3–S2 (4.18 Å), 4.05 eV higher; O6–S2 (3.38 Å), 4.15 eV higher; O6–S2 (3.83 Å) from its first guess, 4.17 eV higher. O6–S2 (1.50 Å) doesn't count, since on relaxing one of the two atoms goes back to its own site. O6–S2 (3.83 Å), which is much dearer, fails a check, so its own energy is unsure. Of the 48 atoms over 5.0 Å away, it moves 1 by more than the 0.5 Å that is allowed. The largest such move is O's 0.52 Å, so the supercell may be too small for it, or the crystal unstable. Further pairs were relaxed only with that potential, which puts O2–S1 (1.49 Å), O5–S2 (1.50 Å), O3–S1 (4.48 Å) and 11 more higher, though it can misrank them, but can't rule out O2–S2 (3.86 Å). The relaxation kept any symmetry that the pair has, which may be all that stops its atoms from going back.", "The remaining notes are on the crystal's structure and ground state.", "Learned potentials relaxed some other structures of this formula and put them higher, and DFT didn't calculate them, so one may still be lower.", "Without spin–orbit coupling, a wide gap in r²SCAN of an oxide of Bi is typically within about 10% of the measured edge of absorption."]}, "run_times": {"this_property": ["The learned potential PET-OMat, relaxations of a supercell with an antisite pair, 2 runs (102 atoms): 4.7 min (4 defect positions) and 6.0 min (18 defect positions) on 16 vCPUs (AMD EPYC).", "r²SCAN relaxation in a fixed cell, 16 runs (102 atoms, 4 k-points): from 42 s (7 steps) to 3.5 min (spin-polarised, 19 steps) on 16 vCPUs (AMD EPYC), summing to 32 min.", "r²SCAN single point, 19 runs: from 18 s (34 atoms, 36 k-points) to 2.0 min (102 atoms, 12 k-points, spin-polarised) on 16 vCPUs (AMD EPYC), summing to 16 min.", "r²SCAN single point (34 atoms, 12 k-points): 18 s on 4 vCPUs (AMD EPYC).", "r²SCAN single point, 2 runs (102 atoms, 4 k-points, spin-polarised): 78 s to 1.7 min each on 16 vCPUs (AMD EPYC).", "Together these used 16 vCPU-hours.", "Its runs, timed or not, include those on the perfect crystal."]}}